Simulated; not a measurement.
{"formula": "PaCl4", "space_group": "I4_1/amd", "property": "vacancy", "of": {"defect": "Pa vacancy", "charge": 0}, "method": {"name": "r²SCAN+rVV10 supercell, relaxed in a fixed cell", "program": "dft", "known_error": "In 25 pure metals the vacancy's energy was 0.3 eV from the measured one on average and up to 1.1 eV off, and five vacancies other than O's in compounds with a gap were 0.2 to 1.1 eV too low; no alloy or metallic compound was checked, and of magnetic compounds only two oxides, whose O vacancies were 0.3 and 0.9 eV too high."}, "notes": ["It is in an antiferromagnetic supercell of 60 atoms that repeats every 11.9 Å.", "In the compound the chemical potential of Pa is at most its element's, and wherever it is lower, the vacancy costs less by as much.", "Only the neutral defect was calculated, though in a crystal with a gap a charged one may cost less.", "The values leave out spin–orbit coupling.", "The remaining notes are on the crystal's structure and ground state.", "Few compounds of Pa have been made, so a missing competing phase is likelier than usual.", "A partly filled 5f shell has several states in r²SCAN, and a calculation can end in one that is up to 0.1 eV per atom above the lowest, with another gap and another ranking of the magnetic orders.", "r²SCAN puts the filled 5f levels of protactinium too high and the empty ones too low, so the real gap may be much wider than r²SCAN's, as it was by 1.5 to 2 eV in our tests of three dioxides.", "With spin–orbit coupling a gap in r²SCAN+rVV10 is usually too narrow, so it needn't be nearer the real one than the gap without.", "r²SCAN+rVV10 can choose the wrong magnetic order, or give one to a crystal that really has none."], "caution": "Some of these results are doubtful; see the notes after them.", "values": {"formation_energy_with_its_atom_put_in_its_element_eV": 6.46, "the_same_with_no_atom_moved_eV": 10.1, "element_as": "tetragonal Pa (space group I4/mmm)", "change_of_net_moment_muB": 3.0}, "structure": {"origin_choice": 2, "cell": {"a": 8.384, "c": 7.481}, "sites": [["Pa", "4a", 0, 0.75, 0.125], ["Cl", "16h", 0, 0.0619, 0.2009]], "relaxed_in": "r²SCAN+rVV10", "starting_structure": "a measured one from the Crystallography Open Database"}, "ground_state": {"method": "r²SCAN+rVV10", "program": "dft", "energy_above_hull_meV_per_atom": 0, "magnetic_order": "antiferromagnetic"}, "notes_on_the_results": {"notes": ["Relaxing moves the nearest atoms: 8 Cl by 0.01 to 0.47 Å outwards.", "The crystal's gap in r²SCAN+rVV10 is 0.86 eV, and the vacancy leaves 39.0 empty states in it, about 0.5 eV above the valence band (from 0.0 to 0.7 eV in this cell). Further empty levels lie down to about 0.2 eV under the conduction band.", "Many real oxides, nitrides and halides trap a hole on one or two anions beside a cation's vacancy, and a functional without exact exchange tends to spread it. So such a vacancy's empty levels may lie much deeper in the gap, and nothing here shows that it is a shallow acceptor.", "A learned potential (PET-OMat) gave DFT its first guess, and found no other low minimum by pushing the atoms around this vacancy. From the undistorted crystal, DFT reached the same energy. Eight further starting structures for DFT had a new bond or two between the vacancy's anions, or one anion moved into the empty site. Those gave no clearly lower form.", "The supercell may have ended in another state of the 5f electrons than the perfect crystal, which would shift this energy.", "The remaining notes are on the crystal's structure and ground state.", "The ground state's moments on protactinium are the spins alone, without the orbital moments that spin–orbit coupling brings. The real moments on protactinium, and their order, may be quite different, or they may vanish."]}, "run_times": {"this_property": ["The learned potential PET-OMat, relaxations of a supercell with a vacancy (59 atoms, 1 defect position): 34 s on 16 vCPUs (AMD EPYC).", "r²SCAN+rVV10 relaxation in a fixed cell, 11 runs (8 k-points, spin-polarised): from 76 s (60 atoms, 5 steps) to 13 min (59 atoms, 25 steps) on 16 vCPUs (AMD EPYC), summing to 54 min.", "r²SCAN+rVV10 single point, 13 runs (spin-polarised): from 27 s (10 atoms, 180 k-points) to 2.8 min (59 atoms, 30 k-points) on 16 vCPUs (AMD EPYC), summing to 16 min.", "r²SCAN+rVV10 single point (10 atoms, 48 k-points, spin-polarised): 23 s on 4 vCPUs (AMD EPYC).", "Together these used 19 vCPU-hours.", "Its runs, timed or not, include those on the perfect crystal, but not any shared ones behind its element's energy."]}}